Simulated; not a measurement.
{"formula": "Sr3Ag2Zn2P4", "space_group": "P-3m1", "property": "relaxed structure and formation energy", "method": {"name": "r²SCAN", "program": "dft", "known_error": "On compounds other than oxides and halides in our tests, it missed measured formation enthalpies by 0.06 eV per atom and volumes by 1.6% on average. Its competing phases and elements may have used any of our builds. Put on one zero, their energies agreed within 0.13 meV per atom in nine of ten, but about one magnetic run in fifty ended in another state."}, "notes": ["A learned potential took the relaxation's first steps, and DFT finished it. No distortion of lower symmetry was looked for, except any that an order of spins or orbitals brings, so the crystal may be unstable against one.", "The hull is built from a list of measured and predicted phases of these elements, in the same method. Most of those were relaxed by a learned potential and then loosely by DFT, which in a few left the potential's cell as it was.", "In our tests the cohesive energies of 22 transition metals missed by 0.4 eV per atom on average, and a compound carries its elements' errors in proportion.", "A label such as Sr1 counts that element's sites, in the structure's order.", "Our list of phases has no other structure of this formula, so none was compared."], "caution": "Some of these results are doubtful; see the notes after them.", "structure": {"cell": {"a": 4.291, "c": 15.374}, "sites": [["Sr", "1a", 0, 0, 0], ["Sr", "2c", 0, 0, 0.2759], ["Ag", "2d", "1/3", "2/3", 0.1387], ["Zn", "2d", "1/3", "2/3", 0.5586], ["P", "2d", "1/3", "2/3", 0.3987], ["P", "2d", "1/3", "2/3", 0.8625]], "relaxed_in": "r²SCAN", "before_relaxation": {"source": "a calculated one, made by putting other elements into a structure from the Materials Project or the Crystallography Open Database and relaxing it with the learned potential PET-OMat", "space_group": "P-3m1", "cell": {"a": 4.316, "c": 15.552}, "sites": [["Sr", "1a", 0, 0, 0], ["Sr", "2c", 0, 0, 0.2775], ["Ag", "2d", "1/3", "2/3", 0.1389], ["Zn", "2d", "1/3", "2/3", 0.5585], ["P", "2d", "1/3", "2/3", 0.399], ["P", "2d", "1/3", "2/3", 0.8615]]}}, "values": {"formation_energy_eV_per_atom": -0.837, "energy_above_hull_meV_per_atom": 29, "cohesive_energy_eV_per_atom": 3.35, "band_gap_eV": 0.0, "states_at_fermi_level_per_eV_per_atom": 0.03, "unenhanced_sommerfeld_coefficient_mJ_per_K2_per_mol_of_atoms": 0.08, "density_g_per_cm3": 4.97, "volume_Å3_per_atom": 22.28, "magnetic_order": "none", "dimensions_of_bonding": 3, "is_polar": false, "nearest_neighbours_Å": {"Zn–P": 2.46, "Ag–P": 2.48, "Sr–P": 3.11}, "neighbours": {"Sr1": "6 P at 3.26 Å and 6 Ag at 3.27 Å [SrP₆ octahedron, angles 82 to 98°]", "Sr2": "6 P (3 at 3.11 and 3 at 3.27 Å) and 3 Ag at 3.25 Å [SrP₆ octahedron, angles 82 to 95°]", "Ag": "3 P at 2.48 Å [AgP₃ trigonal plane]", "Zn": "4 P (1 at 2.46 and 3 at 2.56 Å) and 3 Zn at 3.06 Å [ZnP₄ tetrahedron, angles 105 to 114°]", "P1": "4 Zn (1 at 2.46 and 3 at 2.56 Å) and 3 Sr at 3.11 Å", "P2": "3 Ag at 2.48 Å and 6 Sr (3 at 3.26 and 3 at 3.27 Å)"}, "shortest_distances_of_other_pairs_Å": {"Sr–Zn": 3.55}, "lowest_mixture_of_other_formulas": [{"formula": "SrAgP", "space_group": "P6_3/mmc", "share_of_atoms": 0.545, "formation_energy_eV_per_atom": -0.89, "structure_is_from": "the Materials Project"}, {"formula": "SrZn2P2", "space_group": "P-3m1", "share_of_atoms": 0.455, "formation_energy_eV_per_atom": -0.838, "structure_is_from": "the Materials Project"}], "energy_above_that_mixture_meV_per_atom": 29}, "notes_on_the_results": {"notes": ["The states at the Fermi level are averaged over about 0.1 eV. Its bands overlap so little that this average may be what gives it most of them, so they and the Sommerfeld coefficient are only rough.", "Through its 6 P, Sr1 shares faces with 2 Sr, edges with 6 Sr and 6 Ag, and corners with 12 Sr (Sr–P–Sr 135°) and 6 Ag. Through its 6 P, Sr2 shares a face with 1 Sr, edges with 6 Sr, 3 Ag and 3 Zn, and corners with 6 Sr (Sr–P–Sr 135°), 3 Ag and 6 Zn. Through its 3 P, Ag shares edges with 6 Sr, and corners with 6 Sr and 6 Ag (Ag–P–Ag 120°). Through its 4 P, Zn shares edges with 3 Sr and 3 Zn, and corners with 6 Sr and 6 Zn (Zn–P–Zn 114°).", "The formation energy is relative to fcc Sr (ferromagnetic in r²SCAN, unlike the real metal; the moments lower that metal by about 8 meV per Sr atom), fcc Ag, hcp Zn and black P (measured enthalpies usually start from red P or else from white P, which lies higher).", "No lower state came from starting with parallel spins.", "It has no gap, as the valence and conduction bands overlap, by at least 0.14 eV.", "Its bands, in r²SCAN, touch or overlap only slightly, and that functional can close a real gap."]}, "run_times": {"relaxation_and_ground_state": ["The learned potential PET-MAD, first guess at the structure, which DFT may not use (11 atoms): 10 s on 4 vCPUs (Intel Xeon).", "r²SCAN single point, 5 runs (11 atoms): from 6 s (192 k-points, light settings) to 10 s (450 k-points) on 4 vCPUs (AMD EPYC), summing to 39 s.", "r²SCAN relaxation (11 atoms, 225 k-points, 5 steps): 10 s on 16 vCPUs (AMD EPYC).", "r²SCAN single point with band energies, 2 runs (11 atoms, 225 k-points): 13 s (bands at 115 k-points) and 14 s (bands at 379 k-points) on 16 vCPUs (AMD EPYC).", "r²SCAN single point with band energies, 2 runs (11 atoms, 225 k-points): 11 s (bands at 31 k-points) and 13 s (bands at 36 k-points) on 4 vCPUs (AMD EPYC).", "Together these used 15 vCPU-minutes."]}}